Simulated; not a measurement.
{"material": "amorphous SiO₂/largely crystalline HfO₂ with an oxide layer of 75% P and 25% Sr", "family": "dipole layers between amorphous silica and largely crystalline hafnia", "design": {"dopant": "Sr", "codopant": "P", "share": 75}, "added_cations_1e14_per_cm2": {"P": 5.44, "Sr": 1.81}, "method": "Learned potentials made this structure. NEP89 quenched the two films, and PET-MAD relaxed them, and then, with every mass set to 25 u, melted the middle of the stack at 5000 K, held it at 3200 K for 4.5 ps, cooled it to 1400 K in 9 ps and then to 100 K, and relaxed it. r²SCAN at 500 eV (PAW, Γ point, dipole correction) then relaxed it for up to 12 steps, towards 0.12 eV/Å. Atoms tagged 0 stayed where the potentials put them, and those tagged 2 moved as one body. The undoped stacks' and crystalline oxides' values were calculated beforehand in the DFT code, with the same PAW files. A threshold shift is the vacuum step of a blank, which is the same stack with a layer of HfO₂, less this stack's. In trials with P alone, no chain of bonds joined the silica to the hafnia in 3 of 16 cells. The shift of such a cell is that of two separate faces with the oxide between them, and not of a bonded gate stack.", "check_against_measurements": "This method missed its check: for six elements, differences between mean shifts were 0.32 V off, where 0.25 was allowed and predicting no change gives 0.44. That supports a large change's direction, and not its size. The other quantities are unchecked. No measured shift was compared for P. Measured with Sr alone, in other stacks: the most negative of five caps of unknown dose (Kirsch et al., Applied Physics Letters, 2008), whose shifts were 0.25 to 0.6 V in size (Sivasubramani et al., VLSI Symposium 2007).", "limits": "There is no silicon channel, gate metal or fixed charge, and the layer was put at the interface by hand. The potentials have no explicit long-range electrostatics. PET-MAD's energies favour large dipoles more than r²SCAN's do, so it probably exaggerates differences between layers. The slab's free faces can set its gap. The melt's height is fixed by an assumed volume for each oxide, which the added thickness mostly repeats.", "note": "This is one small glass. Its step scatters from glass to glass by 0.6 to 1.2 V, depending on the layer, so only the mean of many is a prediction. A state's shares are as the DFT code divides it among the atoms, and another division would give other shares.", "zero_of_the_shifts": "The blank only adds HfO₂ to HfO₂, which should shift nothing, yet its vacuum step lies 0.26 ± 0.05 V from that of the stack with no layer, for an unknown cause. So the zero of these shifts is unsure by about that much, and those from the blank were mostly more negative than the measured ones.", "threshold_shift_of_all_cells_V": {"mean": -0.526, "standard_error": 0.096, "cells": 126, "mean_from_the_stack_with_no_layer": -0.262}, "r2SCAN": {"vacuum_step_hafnia_less_silica_eV": -3.211, "slab_gap_eV": 2.645, "highest_filled_state_shares": {"O": 0.95, "Si": 0.03, "Hf": 0.0, "P": 0.01, "Sr": 0.01}, "lowest_empty_state_shares": {"O": 0.43, "Si": 0.0, "Hf": 0.57, "P": 0.0, "Sr": 0.0}, "threshold_shift_V": 1.434, "largest_force_left_eV_per_angstrom": 0.08, "dopants": {"P": {"effective_coordination_number": 3.79, "oxygen_bond_angstrom": 1.532, "share_of_its_oxygens_on_Si": 0.18, "share_of_its_oxygens_on_Hf": 0.5}, "Sr": {"effective_coordination_number": 4.62, "oxygen_bond_angstrom": 2.465, "share_of_its_oxygens_on_Si": 0.5, "share_of_its_oxygens_on_Hf": 0.0}}, "Si_O_Si_bridges": 45, "oxygens_on_one_Si": 6, "O_O_bonds": 0}, "structure_from_the_learned_potentials": {"cell_angstrom": [10.5, 10.5, 31.0], "elements": "O O Si O Si Si Si O O O O Si O O O O O O O Si O Si O Si O Si Si O O Si O Si O O O O O Si O O Si O Si Si O O Si O O O O Si Si O O O Si O Si O O O O O O O O Si O Si Si O O O O O Hf O O Hf Hf Hf O O Hf O O O O O Hf O O Hf Hf Hf Hf O O O O O Hf O Hf O O O Hf O O O O O O O Hf Hf Hf Hf Hf O Hf Hf O O O O O O Hf O O Hf O O O Hf O O Hf O O O O P O O O Sr O P Sr P O O O O O P O P O O O O P O O", "tags": "1010111001001001011010101001001001000011101110100000010011100111011000101121211111112112222112121211112112212112222211111121211111112111122111111111111111111111111111111", "positions_angstrom": [[3.368, 1.316, 10.278], [4.858, 1.587, 7.938], [4.732, 6.51, 9.789], [4.294, 5.002, 7.017], [0.492, 3.373, 11.805], [4.18, 0.7, 11.518], [1.955, 7.213, 13.059], [9.667, 4.363, 6.421], [8.791, 8.791, 8.564], [3.825, 1.182, 12.954], [9.619, 6.216, 8.084], [8.195, 3.984, 7.042], [3.794, 5.357, 10.367], [8.882, 0.385, 5.47], [7.023, 5.058, 6.686], [10.111, 3.982, 10.58], [2.601, 3.229, 6.205], [4.04, 9.601, 11.252], [7.973, 2.471, 10.88], [2.325, 1.642, 6.306], [1.283, 6.399, 14.373], [7.65, 1.052, 6.316], [3.451, 7.887, 13.158], [9.894, 7.629, 8.821], [6.004, 9.02, 12.89], [5.708, 5.776, 7.274], [1.197, 8.036, 6.545], [9.54, 6.314, 12.985], [0.794, 8.129, 8.142], [0.125, 5.529, 6.991], [5.234, 7.277, 11.171], [8.999, 10.402, 8.57], [2.305, 1.253, 7.909], [4.045, 4.597, 12.94], [0.942, 1.291, 5.563], [7.701, 0.554, 7.868], [5.988, 5.991, 8.861], [3.509, 1.893, 8.816], [5.71, 3.387, 10.233], [8.503, 8.46, 12.231], [3.058, 4.81, 11.718], [0.524, 9.231, 5.692], [7.553, 9.506, 12.984], [4.647, 8.447, 12.159], [0.275, 4.069, 13.266], [8.339, 3.732, 8.639], [10.482, 5.464, 13.999], [3.242, 3.494, 8.825], [4.696, 9.592, 7.382], [5.389, 7.23, 6.612], [7.774, 2.646, 6.263], [4.857, 0.524, 6.681], [4.173, 8.086, 7.289], [7.783, 5.201, 10.972], [3.883, 7.493, 8.783], [3.593, 0.827, 5.697], [8.528, 4.091, 10.203], [5.672, 6.578, 15.132], [9.85, 7.593, 12.005], [1.544, 5.079, 7.651], [6.196, 0.616, 5.782], [8.09, 0.447, 12.472], [2.05, 3.532, 11.452], [10.02, 7.371, 10.418], [0.556, 6.672, 5.924], [9.262, 0.345, 10.092], [1.989, 6.056, 11.947], [10.387, 0.167, 6.05], [2.803, 8.039, 6.429], [2.924, 4.26, 7.42], [9.0, 1.224, 11.403], [10.269, 0.291, 7.66], [3.368, 4.596, 20.926], [7.683, 9.933, 21.063], [6.153, 4.577, 23.706], [2.486, 8.093, 21.278], [1.878, 6.323, 24.683], [10.372, 6.802, 20.612], [0.615, 1.451, 20.922], [8.702, 8.2, 20.621], [4.031, 4.649, 18.885], [1.969, 2.958, 20.716], [3.275, 0.991, 20.764], [8.569, 8.172, 22.705], [9.564, 1.074, 24.461], [8.593, 1.109, 22.724], [5.866, 1.706, 18.678], [6.152, 1.076, 23.714], [8.35, 2.824, 24.808], [3.208, 8.075, 24.645], [7.041, 6.329, 23.088], [10.234, 9.58, 20.483], [1.759, 9.332, 16.453], [1.879, 9.82, 24.687], [4.073, 8.064, 22.786], [7.042, 2.825, 23.089], [9.924, 1.778, 16.893], [8.348, 6.319, 24.804], [5.89, 4.459, 19.321], [0.849, 0.665, 17.956], [8.971, 4.592, 19.202], [5.14, 2.812, 22.238], [9.565, 4.575, 24.448], [0.58, 3.385, 17.028], [7.288, 3.079, 19.004], [3.204, 1.072, 24.634], [0.127, 2.816, 23.745], [3.129, 6.524, 19.16], [7.042, 9.826, 23.092], [8.481, 4.534, 22.761], [2.641, 6.199, 22.825], [8.347, 9.82, 24.814], [0.126, 6.322, 23.748], [0.126, 9.82, 23.756], [6.151, 8.076, 23.715], [0.839, 4.57, 25.521], [4.202, 4.566, 22.851], [4.154, 1.073, 22.814], [4.117, 0.828, 18.808], [9.396, 5.063, 21.034], [1.889, 6.158, 20.837], [3.261, 2.772, 18.999], [9.564, 8.075, 24.457], [10.494, 4.965, 17.882], [3.206, 4.576, 24.633], [2.618, 9.546, 19.07], [2.561, 10.022, 22.797], [0.724, 4.439, 21.626], [9.151, 2.568, 15.052], [1.35, 4.593, 19.303], [2.321, 7.917, 17.8], [5.055, 9.788, 22.251], [0.838, 1.075, 25.53], [9.128, 0.947, 20.696], [9.585, 5.08, 15.387], [5.82, 7.091, 17.67], [7.778, 2.721, 20.972], [1.878, 2.822, 24.681], [0.837, 8.069, 25.528], [7.601, 8.297, 18.852], [1.752, 9.957, 20.821], [7.785, 6.402, 21.153], [0.731, 6.799, 17.637], [2.664, 2.782, 22.743], [3.198, 0.832, 16.972], [6.282, 2.527, 11.27], [5.086, 6.362, 22.256], [0.982, 1.063, 15.603], [8.484, 0.299, 16.604], [6.389, 5.504, 12.87], [0.754, 8.231, 12.578], [6.343, 8.541, 18.031], [4.709, 2.634, 14.469], [8.466, 3.849, 15.489], [8.33, 3.653, 17.046], [3.697, 7.45, 16.444], [5.817, 1.038, 11.158], [4.488, 5.13, 16.907], [7.875, 9.529, 14.584], [7.304, 10.336, 15.794], [7.207, 4.275, 14.845], [4.923, 6.527, 16.392], [5.286, 9.415, 18.651], [6.352, 2.959, 12.704], [6.691, 9.091, 16.616], [6.249, 0.814, 15.456], [1.733, 0.337, 16.711], [10.37, 1.854, 11.952], [8.945, 1.706, 18.854]]}, "structure_after_r2SCAN": {"cell_angstrom": [10.5, 10.5, 31.0], "elements": "O O Si O Si Si Si O O O O Si O O O O O O O Si O Si O Si O Si Si O O Si O Si O O O O O Si O O Si O Si Si O O Si O O O O Si Si O O O Si O Si O O O O O O O O Si O Si Si O O O O O Hf O O Hf Hf Hf O O Hf O O O O O Hf O O Hf Hf Hf Hf O O O O O Hf O Hf O O O Hf O O O O O O O Hf Hf Hf Hf Hf O Hf Hf O O O O O O Hf O O Hf O O O Hf O O Hf O O O O P O O O Sr O P Sr P O O O O O P O P O O O O P O O", "tags": "1010111001001001011010101001001001000011101110100000010011100111011000101121211111112112222112121211112112212112222211111121211111112111122111111111111111111111111111111", "positions_angstrom": [[3.396, 1.333, 10.292], [4.858, 1.587, 7.938], [4.757, 6.53, 9.784], [4.294, 5.002, 7.017], [0.552, 3.429, 11.768], [4.27, 0.709, 11.479], [2.066, 7.282, 13.023], [9.667, 4.363, 6.421], [8.791, 8.791, 8.564], [3.954, 1.126, 12.947], [9.619, 6.216, 8.084], [8.195, 3.984, 7.042], [3.873, 5.352, 10.387], [8.882, 0.385, 5.47], [7.023, 5.058, 6.686], [10.186, 4.017, 10.527], [2.601, 3.229, 6.205], [4.162, 9.613, 11.202], [8.035, 2.532, 10.858], [2.325, 1.642, 6.306], [1.399, 6.476, 14.344], [7.65, 1.052, 6.316], [3.566, 7.941, 13.151], [9.894, 7.629, 8.821], [6.125, 9.056, 12.877], [5.708, 5.776, 7.274], [1.197, 8.036, 6.545], [9.617, 6.438, 12.997], [0.794, 8.129, 8.142], [0.125, 5.529, 6.991], [5.305, 7.295, 11.158], [8.999, 10.402, 8.57], [2.305, 1.253, 7.909], [4.108, 4.629, 12.977], [0.942, 1.291, 5.563], [7.701, 0.554, 7.868], [5.988, 5.991, 8.861], [3.509, 1.893, 8.816], [5.769, 3.432, 10.181], [8.628, 8.573, 12.152], [3.133, 4.836, 11.737], [0.524, 9.231, 5.692], [7.666, 9.572, 12.937], [4.762, 8.484, 12.139], [0.323, 4.178, 13.204], [8.339, 3.732, 8.639], [10.582, 5.567, 13.959], [3.242, 3.494, 8.825], [4.696, 9.592, 7.382], [5.389, 7.23, 6.612], [7.774, 2.646, 6.263], [4.857, 0.524, 6.681], [4.173, 8.086, 7.289], [7.884, 5.258, 10.953], [3.883, 7.493, 8.783], [3.593, 0.827, 5.697], [8.598, 4.135, 10.173], [6.226, 6.746, 15.114], [9.953, 7.672, 11.973], [1.544, 5.079, 7.651], [6.196, 0.616, 5.782], [8.125, 0.545, 12.454], [2.122, 3.564, 11.473], [10.099, 7.377, 10.406], [0.556, 6.672, 5.924], [9.281, 0.369, 10.086], [2.089, 6.107, 11.935], [10.387, 0.167, 6.05], [2.803, 8.039, 6.429], [2.924, 4.26, 7.42], [9.052, 1.284, 11.372], [10.269, 0.291, 7.66], [3.886, 4.885, 20.873], [8.244, 10.212, 21.012], [6.713, 4.886, 23.63], [2.967, 8.377, 21.229], [2.438, 6.632, 24.606], [10.86, 7.006, 20.466], [1.167, 1.72, 20.853], [9.258, 8.452, 20.547], [4.512, 4.932, 18.825], [2.523, 3.229, 20.64], [3.821, 1.279, 20.719], [9.129, 8.44, 22.627], [10.123, 1.384, 24.384], [9.134, 1.426, 22.65], [6.399, 1.866, 18.722], [6.711, 1.386, 23.637], [8.909, 3.133, 24.731], [3.768, 8.384, 24.568], [7.601, 6.638, 23.011], [10.778, 9.846, 20.436], [2.335, 9.628, 16.377], [2.438, 10.13, 24.61], [4.611, 8.372, 22.703], [7.602, 3.135, 23.012], [10.335, 1.94, 16.797], [8.907, 6.628, 24.727], [6.369, 4.654, 19.253], [1.333, 0.91, 17.874], [9.525, 4.86, 18.976], [5.707, 3.118, 22.157], [10.125, 4.884, 24.371], [0.883, 3.62, 16.937], [7.768, 3.299, 18.88], [3.764, 1.382, 24.557], [0.687, 3.126, 23.668], [3.657, 6.845, 19.132], [7.602, 10.136, 23.015], [9.033, 4.857, 22.709], [3.179, 6.486, 22.748], [8.907, 10.13, 24.737], [0.686, 6.631, 23.671], [0.685, 10.13, 23.679], [6.711, 8.386, 23.638], [1.398, 4.879, 25.444], [4.754, 4.878, 22.774], [4.715, 1.379, 22.739], [4.618, 1.078, 18.752], [9.819, 5.237, 20.881], [2.382, 6.443, 20.751], [3.81, 3.025, 18.942], [10.123, 8.384, 24.38], [11.107, 5.268, 17.798], [3.766, 4.886, 24.556], [3.14, 9.866, 19.025], [3.133, 10.311, 22.736], [1.192, 4.684, 21.433], [9.488, 2.689, 15.018], [2.018, 4.858, 19.145], [2.899, 8.228, 17.725], [5.611, 10.091, 22.183], [1.398, 1.384, 25.453], [9.691, 1.218, 20.624], [9.748, 5.191, 15.382], [6.318, 7.254, 17.67], [8.456, 3.145, 20.889], [2.437, 3.131, 24.604], [1.397, 8.378, 25.451], [8.081, 8.515, 18.847], [2.284, 10.248, 20.77], [8.304, 6.665, 21.07], [1.334, 7.111, 17.541], [3.218, 3.086, 22.674], [3.691, 1.157, 16.903], [6.339, 2.565, 11.207], [5.631, 6.674, 22.188], [1.478, 1.337, 15.526], [8.981, 0.385, 16.454], [6.488, 5.513, 12.811], [0.871, 8.297, 12.533], [6.814, 8.718, 18.028], [4.815, 2.609, 14.419], [8.695, 3.917, 15.429], [8.451, 3.651, 16.954], [4.263, 7.732, 16.371], [5.885, 1.075, 11.076], [4.915, 5.379, 16.855], [8.106, 9.601, 14.512], [7.714, 10.471, 15.739], [7.458, 4.267, 14.716], [5.439, 6.746, 16.349], [5.739, 9.572, 18.649], [6.386, 2.979, 12.645], [7.143, 9.253, 16.623], [6.659, 0.978, 15.503], [2.235, 0.625, 16.636], [10.422, 1.914, 11.929], [9.421, 1.885, 18.78]]}, "run_times": ["melt and quench of 2 cells with the learned potential PET-MAD, 64 runs (169 atoms): 3,320 to 8,867 s each on 4 vCPUs (AMD EPYC).", "r²SCAN relaxation, 127 runs (169 atoms): 142 to 1,340 s each on 16 vCPUs (AMD EPYC, Intel Xeon).", "HSE06 single point, 4 runs (169 atoms): 420 to 1,516 s each on 16 vCPUs (AMD EPYC, Intel Xeon)."]}